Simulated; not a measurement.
{"case": "P in place of Si at the interface of SiO₂ on Si(111), abrupt model", "method": "The results below are calculated by density functional theory, and not measured. Each follows the name of its functional. The learned potential PET-MAD relaxed 277 starting structures. From its lowest and displacements of the best, r²SCAN in our DFT code (PAW, 500 eV, Gaussian smearing of 0.1 eV) relaxed 29 to 0.02 eV/Å on a shifted 3×3 k-mesh, and gave the listed sites' values on 6×6. The slab has a dipole correction. Its two ends are held, at the distance that PET-MAD's relaxation or else the clean cell gave, unless r²SCAN's stress across it was over 0.3 GPa and so reset that. HSE06, also in our DFT code, ran on the whole cell at r²SCAN's structures. Its value is its difference from r²SCAN on 3×3, added to r²SCAN's. Taking that on 2×2 instead moves the energies and shifts that are given by up to 0.08 eV. For the lower density, only each region's lowest site, and any undistorted rival of a distorted one, were relaxed again by r²SCAN in a wider cell, with spin where they had it and values on 3×3. The meshes leave a change of under about 0.03 eV between the densities unresolved. A site has spin only where a moment is given, but HSE06 also allows it on the others that have no wide gap. Nothing has spin–orbit coupling.", "check_against_measurements": "This method failed its check against measurements: at Si/SiO₂, r²SCAN missed six segregation energies from silicon's interior by 0.46 eV (root mean square), binding all five donors and acceptors 0.4 to 0.5 eV too weakly, and HSE06 did no better. Four energies that involve the oxide's interior put the dopant 2.5 to 4.6 eV too high there, and five potential steps missed measured changes in the band offset, mostly at unknown densities of dopant, by 1.06 eV, against 0.64 eV for guessing no change. No measurement tested the offsets themselves, which site is lowest, or any interface but SiO₂ on Si and on SiC.", "numerical_checks": "In 13 cases at insulators, r²SCAN single points in VASP came within 0.06 eV of our DFT code's for one segregation energy each and any shift, and a finer k-mesh moved those by up to 0.03 eV. A longer search found one lower site for that energy, of N by 0.18 eV, and a form of Se in Si that only a dense sheet can take.", "limits": "This is one ordered interface at 0 K, with one dopant atom in each cell. It has no steps, dislocations, vacancies, clusters or second phases, which can dominate a real sample, and nothing tests whether so much of the dopant would dissolve.", "interface": "Calculated figures here are r²SCAN's, unless another method is named. The slab has 30 Å of Si(111), at r²SCAN's lattice constant (a = 5.444 Å), under 14 Å of SiO₂. The oxide is one small network of SiO₄ tetrahedra, of about 2.4 g/cm³ on average, which stands in for the glass but repeats with the cell. The middle of its widest cage is about 2.8 Å from the nearest atom. No bond dangles, and hydrogen closes both outer faces. The cell has four Si atoms that bond both to O and to the semiconductor, with which they are counted. They lie in one plane, and each has one O neighbour. It is from 256 networks that were annealed by switching bonds under a model of springs. Of the denser ones with this bonding, the learned potential PET-MAD picked and annealed four of low energy, and r²SCAN's energies chose among those. A real interface has many local structures, and this is only one. It was relaxed in r²SCAN with its top free, and its outer atoms at both ends are held from then on. Two dozen coolings of 3 ps with PET-MAD, which began at 700 to 1900 K, reached no lower structure (by more than 0.015 eV, once r²SCAN had relaxed the nearest).", "definitions": "The segregation energy is that of the cell with P on the lowest site found at the interface, less that with it on the lowest found in one side's interior, both in place of Si. It is negative where the dopant prefers the interface, which reaches from about 4.3 Å under the boundary to 2.9 Å over it. The boundary is the height at which Si, below, meets SiO₂. The energies in sites count from that lowest site at the interface. Every cell is neutral and has one dopant, so in an interior too the dopants form a sheet. Its carriers can pass to the other side, 1 to 2 nm away, so that reference isn't a bulk crystal's at a set Fermi level. The shift, or potential step, is the rise that the dopant gives to the bands of SiO₂ against those of Si, from the electrostatic potential at each side's deep atoms. P was also tried in place of O or as an interstitial, with DFT only where the potential put that near the lowest. Sites that replace different atoms are compared at the chemical potentials that the crystals Si and SiO₂ set, which is the oxygen-poor limit, with silica or germania in the quartz form.", "warnings": ["Some of these results are doubtful; see the notes after them."], "dopant_density_in_1e14_per_cm2": 1.95, "segregation_energy_eV": {"from the interior of Si": {"r2SCAN": -0.28, "HSE06": -0.27}, "from the interior of SiO₂": {"r2SCAN": null, "HSE06": null}}, "potential_step_eV": {"r2SCAN": -0.68, "HSE06": -0.68}, "lowest_site_at_the_interface": {"relaxed_in": "r2SCAN", "place": "the second atomic layer of Si", "sort": "in place of Si", "height_over_the_boundary_A": -1.7, "neighbours": "4 Si at 2.28 to 2.38 Å", "replaces_atom": 5}, "partition_energy_eV": {"inside SiO₂ less inside Si": {"r2SCAN": null, "HSE06": null}}, "at_a_lower_density_in_r2SCAN": {"dopant_density_in_1e14_per_cm2": 0.65, "segregation_energy_eV": {"from the interior of Si": -0.34, "from the interior of SiO₂": null}, "potential_step_eV": -0.53, "neighbours_at_the_interface": "4 Si at 2.30 to 2.36 Å"}, "sites": [{"relaxed_in": "r2SCAN", "place": "the interior of Si", "sort": "in place of Si", "height_over_the_boundary_A": -14.1, "neighbours": "4 Si at 2.33 to 2.38 Å", "replaces_atom": 37, "counts_as_the_interface": false, "energy_eV": {"r2SCAN": 0.28, "HSE06": 0.27}}, {"relaxed_in": "r2SCAN", "place": "the sixth atomic layer of Si", "sort": "in place of Si", "height_over_the_boundary_A": -7.9, "neighbours": "4 Si at 2.33 to 2.37 Å", "replaces_atom": 21, "counts_as_the_interface": false, "energy_eV": {"r2SCAN": 0.28}, "raises_the_upper_ends_levels_against_the_lowers_by_eV": {"r2SCAN": -0.22}}, {"relaxed_in": "r2SCAN", "place": "the third atomic layer of Si", "sort": "in place of Si", "height_over_the_boundary_A": -4.1, "neighbours": "4 Si at 2.26 to 2.37 Å", "replaces_atom": 9, "counts_as_the_interface": true, "energy_eV": {"r2SCAN": 0.26}, "potential_step_eV": {"r2SCAN": -0.39}}, {"relaxed_in": "r2SCAN", "place": "the second atomic layer of Si", "sort": "in place of Si", "height_over_the_boundary_A": -1.7, "neighbours": "4 Si at 2.28 to 2.38 Å", "replaces_atom": 5, "counts_as_the_interface": true, "energy_eV": {"r2SCAN": 0.0, "HSE06": 0.0}, "potential_step_eV": {"r2SCAN": -0.68, "HSE06": -0.68}}, {"relaxed_in": "r2SCAN", "place": "the second atomic layer of Si", "sort": "in place of Si", "height_over_the_boundary_A": -1.6, "neighbours": "4 Si at 2.30 to 2.37 Å", "replaces_atom": 8, "counts_as_the_interface": true, "energy_eV": {"r2SCAN": 0.07, "HSE06": 0.08}, "potential_step_eV": {"r2SCAN": -0.7, "HSE06": -0.71}}, {"relaxed_in": "r2SCAN", "place": "the second atomic layer of Si", "sort": "in place of Si", "height_over_the_boundary_A": -1.6, "neighbours": "4 Si at 2.32 to 2.38 Å", "replaces_atom": 6, "counts_as_the_interface": true, "energy_eV": {"r2SCAN": 0.15}, "potential_step_eV": {"r2SCAN": -0.66}}, {"relaxed_in": "r2SCAN", "place": "the first atomic layer of Si", "sort": "in place of Si", "height_over_the_boundary_A": -0.9, "neighbours": "1 O at 1.62 Å and 3 Si at 2.33 to 2.35 Å", "replaces_atom": 1, "counts_as_the_interface": true, "energy_eV": {"r2SCAN": 1.35}, "potential_step_eV": {"r2SCAN": -0.78}}, {"relaxed_in": "r2SCAN", "place": "the interior of SiO₂", "sort": "in place of Si", "height_over_the_boundary_A": 6.2, "neighbours": "4 O at 1.57 to 1.71 Å", "replaces_atom": 89, "largest_move_of_another_atom_A": 0.9, "moment_muB": {"r2SCAN": 1.0}, "counts_as_the_interface": false, "energy_eV": {"r2SCAN": 5.04, "HSE06": 4.92}}, {"relaxed_in": "r2SCAN", "place": "the interior of SiO₂", "sort": "in place of Si", "height_over_the_boundary_A": 6.3, "neighbours": "4 O at 1.60 to 1.65 Å", "replaces_atom": 89, "moment_muB": {"r2SCAN": 0.9}, "counts_as_the_interface": false, "energy_eV": {"r2SCAN": 5.21}, "raises_the_upper_ends_levels_against_the_lowers_by_eV": {"r2SCAN": -0.65}}, {"relaxed_in": "r2SCAN", "place": "the interior of SiO₂", "sort": "in place of O", "height_over_the_boundary_A": 8.7, "neighbours": "2 Si at 2.19 to 2.22 Å", "replaces_atom": 108, "moved_off_that_site_A": 1.0, "moment_muB": {"r2SCAN": 1.0}, "counts_as_the_interface": false, "energy_eV": {"r2SCAN": 1.66}}, {"relaxed_in": "r2SCAN", "place": "the interior of SiO₂", "sort": "in place of O", "height_over_the_boundary_A": 8.9, "neighbours": "2 Si at 2.19 to 2.22 Å", "replaces_atom": 114, "moved_off_that_site_A": 1.0, "moment_muB": {"r2SCAN": 1.0}, "counts_as_the_interface": false, "energy_eV": {"r2SCAN": 1.68}}], "change_in_an_electrons_potential_energy": {"about": "In r²SCAN, with the dopant on that lowest site: the median over the other atoms in slices of 4 Å, against the deep atoms of Si.", "height_over_the_boundary_A": [-29, -26, -22, -18, -14, -11, -6, -2, 2, 6, 10, 13], "eV": [0.01, 0.01, 0.01, -0.01, -0.04, -0.08, -0.19, -0.54, -0.7, -0.68, -0.68, -0.68]}, "why_null": ["For r²SCAN's segregation energy from SiO₂, HSE06's segregation energy from SiO₂, r²SCAN's partition energy, HSE06's partition energy and the lower density's energy from SiO₂: such values for the interior of SiO₂ missed measurements by 2.5 eV or more, so the calculated energies in the oxide are given only in sites."], "structures": {"about": "Cartesian positions in Å, both relaxed in r²SCAN. The doped one has the lowest site at the interface, and began from PET-MAD's relaxed structure. Atoms count from 1.", "cell": [[7.6995, 0.0, 0.0], [-3.8497, 6.668, 0.0], [0.0, 0.0, 59.3645]], "boundary_z": 37.83, "held_atoms": [73, 74, 75, 76, 77, 78, 79, 80, 81, 82, 83, 84, 85, 87, 95, 97, 102, 103, 104, 105, 106, 133, 135, 136, 137], "clean": ["Si -0.003 0.026 36.989", "Si 1.909 3.301 36.971", "Si -1.857 3.451 37.050", "Si -0.095 6.568 37.022", "Si 0.038 4.425 36.076", "Si 3.847 4.451 36.265", "Si 5.708 1.147 36.424", "Si 1.915 1.099 36.168", "Si 0.008 4.441 33.764", "Si 3.843 4.448 33.896", "Si 5.740 1.131 33.997", "Si 1.921 1.112 33.829", "Si 3.852 2.231 33.096", "Si 1.938 5.596 33.103", "Si -1.942 5.554 33.063", "Si -0.036 2.196 33.088", "Si 3.852 2.227 30.738", "Si 1.931 5.580 30.741", "Si -1.939 5.557 30.711", "Si -0.023 2.209 30.729", "Si 7.694 0.002 29.917", "Si 1.913 3.341 29.978", "Si 5.767 3.334 29.932", "Si 3.845 0.005 29.950", "Si 7.693 0.003 27.568", "Si 1.916 3.339 27.609", "Si 5.768 3.335 27.578", "Si 3.845 0.004 27.591", "Si -0.004 4.449 26.805", "Si 3.838 4.444 26.799", "Si 5.766 1.114 26.792", "Si 1.921 1.120 26.804", "Si -0.004 4.448 24.446", "Si 3.841 4.445 24.442", "Si 5.767 1.114 24.437", "Si 1.921 1.117 24.445", "Si 3.843 2.225 23.651", "Si 1.918 5.559 23.653", "Si -1.931 5.560 23.663", "Si -0.005 2.226 23.657", "Si 3.845 2.225 21.294", "Si 1.920 5.558 21.296", "Si -1.930 5.559 21.303", "Si -0.004 2.225 21.299", "Si -0.004 0.002 20.513", "Si 1.919 3.336 20.510", "Si -1.929 3.337 20.513", "Si 3.844 0.002 20.512", "Si -0.003 0.002 18.155", "Si 1.921 3.336 18.153", "Si -1.928 3.336 18.155", "Si 3.845 0.001 18.154", "Si -0.004 4.447 17.367", "Si 3.846 4.447 17.368", "Si 5.771 1.113 17.369", "Si 1.921 1.113 17.367", "Si -0.003 4.447 15.009", "Si 3.847 4.447 15.010", "Si 5.772 1.113 15.011", "Si 1.922 1.113 15.010", "Si 3.847 2.224 14.224", "Si 1.922 5.558 14.224", "Si -1.928 5.558 14.223", "Si -0.003 2.224 14.224", "Si 3.848 2.223 11.867", "Si 1.923 5.558 11.867", "Si -1.927 5.557 11.866", "Si -0.002 2.223 11.867", "Si 7.698 0.001 11.080", "Si 1.923 3.335 11.080", "Si 5.773 3.335 11.080", "Si 3.848 0.001 11.080", "Si 0.000 0.000 8.728", "Si 1.925 3.334 8.728", "Si -1.925 3.334 8.728", "Si 3.850 0.000 8.728", "Si 0.000 4.445 7.942", "Si 3.850 4.445 7.942", "Si 5.775 1.111 7.942", "Si 1.925 1.111 7.942", "H 0.000 4.445 6.457", "H 3.850 4.445 6.457", "H 5.775 1.111 6.457", "H 1.925 1.111 6.457", "Si 2.287 1.168 51.659", "Si 2.491 3.436 44.731", "Si 1.581 5.508 50.801", "Si 3.311 1.171 46.487", "Si -0.495 3.458 43.922", "Si 3.984 6.159 40.111", "Si -1.504 6.296 43.937", "Si 6.313 1.844 46.240", "Si -1.431 3.344 48.886", "Si 3.271 2.044 42.216", "Si -0.104 3.111 51.699", "Si 1.782 3.826 40.104", "Si 3.868 3.603 50.452", "Si -0.815 6.386 49.168", "Si 3.232 6.323 44.504", "Si -0.975 5.029 39.561", "Si 6.200 1.301 42.102", "H -1.187 3.105 52.683", "H 4.755 4.374 51.335", "H 2.774 0.407 52.812", "H 2.295 6.449 51.670", "O 2.065 0.166 50.391", "O 0.715 6.342 49.714", "O -0.356 0.714 45.705", "O -2.202 5.630 40.468", "O 1.002 3.012 44.299", "O 2.234 2.674 41.144", "O 4.702 1.626 41.550", "O -0.373 6.230 38.627", "O 2.866 2.672 46.100", "O 1.775 3.212 38.610", "O 2.524 5.002 45.069", "O -0.909 2.472 47.642", "O 3.476 3.057 43.483", "O 0.186 0.079 38.617", "O 0.293 4.436 40.406", "O 2.616 4.533 50.013", "O 2.847 0.781 47.976", "O -1.190 4.918 48.621", "O -3.062 5.897 43.852", "O -1.621 3.825 38.657", "O -0.893 2.714 42.561", "O -0.567 5.029 43.649", "O 2.921 4.956 40.202", "O 2.675 0.153 45.421", "O 4.912 1.086 46.415", "O 6.100 0.307 43.385", "O -1.481 3.035 45.142", "O 0.621 4.569 51.729", "O 2.603 0.710 42.792", "O 3.382 2.294 51.261", "O 0.907 1.902 52.067", "O -0.637 2.844 50.195", "O 4.677 3.134 49.123", "O 7.243 0.670 41.044"], "doped": ["Si 0.025 0.019 36.999", "Si 1.964 3.276 36.956", "Si -1.847 3.417 37.051", "Si -0.060 6.582 37.014", "P 0.051 4.419 36.131", "Si 3.878 4.457 36.273", "Si 5.745 1.129 36.414", "Si 1.931 1.079 36.169", "Si 0.025 4.433 33.849", "Si 3.859 4.439 33.919", "Si 5.758 1.124 34.016", "Si 1.941 1.108 33.846", "Si 3.868 2.228 33.132", "Si 1.947 5.586 33.175", "Si -1.925 5.547 33.130", "Si -0.019 2.197 33.158", "Si 3.864 2.224 30.782", "Si 1.930 5.569 30.808", "Si -1.914 5.546 30.776", "Si -0.010 2.219 30.796", "Si 7.703 -0.001 30.012", "Si 1.923 3.339 30.035", "Si 5.778 3.331 29.989", "Si 3.856 0.002 30.009", "Si 7.700 0.001 27.653", "Si 1.922 3.338 27.670", "Si 5.777 3.334 27.637", "Si 3.852 0.001 27.651", "Si 0.002 4.448 26.866", "Si 3.845 4.447 26.872", "Si 5.775 1.111 26.864", "Si 1.925 1.117 26.876", "Si 0.000 4.448 24.508", "Si 3.845 4.448 24.512", "Si 5.774 1.112 24.507", "Si 1.923 1.116 24.516", "Si 3.847 2.226 23.726", "Si 1.923 5.559 23.721", "Si -1.928 5.561 23.731", "Si -0.002 2.226 23.725", "Si 3.846 2.226 21.367", "Si 1.922 5.560 21.364", "Si -1.929 5.561 21.370", "Si -0.003 2.226 21.366", "Si -0.003 0.004 20.580", "Si 1.921 3.337 20.579", "Si -1.929 3.338 20.582", "Si 3.845 0.004 20.581", "Si -0.003 0.003 18.221", "Si 1.921 3.337 18.221", "Si -1.929 3.338 18.223", "Si 3.845 0.003 18.222", "Si -0.005 4.449 17.435", "Si 3.846 4.449 17.435", "Si 5.770 1.115 17.436", "Si 1.921 1.115 17.434", "Si -0.004 4.448 15.076", "Si 3.846 4.448 15.076", "Si 5.771 1.114 15.077", "Si 1.921 1.114 15.076", "Si 3.846 2.226 14.289", "Si 1.921 5.560 14.290", "Si -1.929 5.560 14.289", "Si -0.004 2.226 14.289", "Si 3.847 2.225 11.931", "Si 1.922 5.559 11.931", "Si -1.927 5.558 11.931", "Si -0.003 2.225 11.931", "Si 7.697 0.002 11.143", "Si 1.922 3.336 11.144", "Si 5.772 3.336 11.143", "Si 3.847 0.002 11.143", "Si 0.000 0.000 8.790", "Si 1.925 3.334 8.790", "Si -1.925 3.334 8.790", "Si 3.850 0.000 8.790", "Si 0.000 4.445 8.004", "Si 3.850 4.445 8.004", "Si 5.775 1.111 8.004", "Si 1.925 1.111 8.004", "H 0.000 4.445 6.519", "H 3.850 4.445 6.519", "H 5.775 1.111 6.519", "H 1.925 1.111 6.519", "Si 2.287 1.168 51.659", "Si 2.496 3.418 44.708", "Si 1.581 5.508 50.801", "Si 3.318 1.152 46.479", "Si -0.494 3.438 43.909", "Si 4.009 6.136 40.109", "Si -1.499 6.278 43.933", "Si 6.319 1.830 46.241", "Si -1.431 3.342 48.885", "Si 3.278 2.020 42.194", "Si -0.104 3.111 51.699", "Si 1.798 3.814 40.091", "Si 3.868 3.603 50.452", "Si -0.815 6.385 49.166", "Si 3.237 6.307 44.510", "Si -0.935 5.008 39.552", "Si 6.207 1.272 42.103", "H -1.187 3.105 52.683", "H 4.755 4.374 51.335", "H 2.774 0.407 52.812", "H 2.295 6.449 51.670", "O 2.065 0.166 50.391", "O 0.714 6.342 49.714", "O -0.350 0.695 45.714", "O -2.169 5.610 40.445", "O 1.005 2.995 44.283", "O 2.251 2.631 41.098", "O 4.710 1.589 41.541", "O -0.317 6.188 38.602", "O 2.877 2.647 46.072", "O 1.724 3.250 38.578", "O 2.531 4.981 45.064", "O -0.909 2.470 47.640", "O 3.473 3.052 43.448", "O 0.199 0.085 38.630", "O 0.321 4.436 40.429", "O 2.615 4.533 50.013", "O 2.846 0.776 47.970", "O -1.190 4.916 48.621", "O -3.058 5.886 43.853", "O -1.552 3.797 38.638", "O -0.893 2.691 42.549", "O -0.570 5.008 43.634", "O 2.965 4.915 40.191", "O 2.691 0.122 45.418", "O 4.920 1.070 46.420", "O 6.099 0.295 43.398", "O -1.475 3.013 45.133", "O 0.621 4.569 51.729", "O 2.604 0.697 42.791", "O 3.382 2.294 51.261", "O 0.907 1.902 52.067", "O -0.637 2.844 50.195", "O 4.677 3.133 49.123", "O 7.259 0.624 41.065"]}, "notes_on_the_results": {"warnings": ["Inside SiO₂, the lowest site is a distorted one only at the higher density, and the lower density's values take an undistorted one.", "The doped cell has a partly filled band. So its step includes the band bending in Si by any carriers that balance the dopant's charge, and isn't a change in the band offset."]}, "run_times": ["r²SCAN relaxation in our DFT code, 38 runs (139 atoms): 63 to 1,001 s each on 16 vCPUs (AMD EPYC).", "search of the dopant's sites with the learned potential PET-MAD (139 atoms): 618 s on 16 vCPUs (AMD EPYC).", "r²SCAN single point in our DFT code, 23 runs (2 to 139 atoms): 4 to 522 s each on 16 vCPUs (AMD EPYC, Intel Xeon).", "r²SCAN single point in our DFT code, 7 runs (139 to 417 atoms): 122 to 724 s each on 32 vCPUs (AMD EPYC).", "HSE06 single point in our DFT code, 6 runs (139 atoms): 91 to 537 s each on 16 vCPUs (AMD EPYC).", "HSE06 single point in our DFT code, 3 runs (139 atoms): 195 to 470 s each on 32 vCPUs (AMD EPYC).", "run in our DFT code that needed a larger machine (139 atoms): 1,388 s on 32 vCPUs (AMD EPYC).", "run in our DFT code that needed a larger machine, 2 runs (139 to 417 atoms): 648 to 1,159 s each on 60 vCPUs (AMD EPYC).", "HSE06 single point in our DFT code (139 atoms): 1,130 s on 60 vCPUs (AMD EPYC).", "r²SCAN relaxation in our DFT code, 5 runs (417 atoms): 116 to 2,582 s each on 32 vCPUs (AMD EPYC).", "r²SCAN single point in our DFT code, 2 runs (417 atoms): 597 to 1,353 s each on 60 vCPUs (AMD EPYC, Intel Xeon).", "r²SCAN band edges of a bulk crystal in our DFT code, 2 runs (2 atoms): 4 to 5 s each on 16 vCPUs (AMD EPYC).", "HSE06 band edges of a bulk crystal in our DFT code (2 atoms): 6 s on 16 vCPUs (AMD EPYC)."]}